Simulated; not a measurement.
{"formula": "Cs3Rb2BaI6", "space_group": "C2/m", "property": "relaxed structure and formation energy", "method": {"name": "r²SCAN+rVV10", "program": "our DFT code"}, "notes": ["A learned potential took the relaxation's first steps, and DFT finished it. No distortion of lower symmetry was looked for, except any that an order of spins or orbitals brings, so the crystal may be unstable against one.", "The values with spin–orbit coupling rest on a further run, with no atom moved. All the others leave it out. In our tests on six compounds, our DFT code and VASP differed by 0.01 eV per atom on average in the coupling's effect on the formation energy.", "The hull is built from a list of measured and predicted phases of these elements, in the same method. Most of those were relaxed by a learned potential and then loosely by DFT, which in a few left the potential's cell as it was.", "The states at the Fermi level are averaged over about 0.1 eV.", "A label such as Cs1 counts that element's sites, in the structure's order.", "The formation energy is relative to bcc Cs, bcc Rb, bcc Ba and solid I₂.", "Our list of phases has no other structure of this formula, so none was compared."], "structure": {"cell": {"a": 22.969, "b": 5.119, "c": 10.702, "beta": 104.31}, "sites": [["Cs", "2a", 0, 0, 0], ["Cs", "4i", 0.3311, 0, 0.6659], ["Rb", "4i", 0.3337, 0, 0.1641], ["Ba", "2c", 0, 0, 0.5], ["I", "4i", 0.1571, 0, 0.5896], ["I", "4i", 0.1702, 0, 0.0758], ["I", "4i", 0.498, 0, 0.2707]], "relaxed_in": "r²SCAN+rVV10", "before_relaxation": {"source": "a calculated one from the Alexandria database", "space_group": "C2/m", "cell": {"a": 23.606, "b": 5.34, "c": 10.884, "beta": 104}, "sites": [["Cs", "2a", 0, 0, 0], ["Cs", "4i", 0.3319, 0, 0.6684], ["Rb", "4i", 0.3331, 0, 0.1634], ["Ba", "2c", 0, 0, 0.5], ["I", "4i", 0.1554, 0, 0.586], ["I", "4i", 0.1696, 0, 0.0765], ["I", "4i", 0.498, 0, 0.2768]]}}, "values": {"formation_energy_eV_per_atom": -1.675, "energy_above_hull_meV_per_atom": 61, "cohesive_energy_eV_per_atom": 2.92, "band_gap_eV": 0.0, "states_at_fermi_level_per_eV_per_atom": 0.39, "unenhanced_sommerfeld_coefficient_mJ_per_K2_per_mol_of_atoms": 0.92, "density_g_per_cm3": 4.0, "volume_Å3_per_atom": 50.81, "magnetic_order": "none", "formation_energy_with_spin_orbit_eV_per_atom": -1.662, "band_gap_with_spin_orbit_eV": 0.0, "states_at_fermi_level_with_spin_orbit_per_eV_per_atom": 0.39, "dimensions_of_bonding": 3, "is_polar": false, "nearest_neighbours_Å": {"Ba–I": 3.5, "Rb–I": 3.61, "Cs–I": 3.77}, "neighbours": {"Cs1": "6 I (2 at 3.79 and 4 at 3.87 Å) [CsI₆ octahedron, angles 83 to 97°]", "Cs2": "6 I at 3.77 to 3.87 Å [CsI₆ octahedron, angles 83 to 96°]", "Rb": "6 I (2 at 3.61, 3 at 3.64 and 1 at 3.66 Å) [RbI₆ octahedron, angles 84 to 94°]", "Ba": "6 I (2 at 3.50 and 4 at 3.54 Å) [BaI₆ octahedron]", "I1": "1 Ba at 3.50 Å, 2 Rb at 3.64 Å and 3 Cs (2 at 3.80 and 1 at 3.87 Å)", "I2": "3 Rb (2 at 3.61 and 1 at 3.64 Å) and 3 Cs (2 at 3.77 and 1 at 3.79 Å)", "I3": "2 Ba at 3.54 Å, 1 Rb at 3.66 Å and 3 Cs (1 at 3.81 and 2 at 3.87 Å)"}, "lowest_mixture_of_other_formulas": [{"formula": "CsI", "space_group": "Pm-3m", "share_of_atoms": 0.458, "formation_energy_eV_per_atom": -1.802, "structure_is_from": "the Materials Project"}, {"formula": "RbI", "space_group": "Fm-3m", "share_of_atoms": 0.333, "formation_energy_eV_per_atom": -1.71, "structure_is_from": "the Materials Project"}, {"formula": "CsBa2I5", "space_group": "P2_1/c", "share_of_atoms": 0.167, "formation_energy_eV_per_atom": -2.039, "structure_is_by_analogy": true}, {"formula": "Ba", "share_of_atoms": 0.042}], "energy_above_that_mixture_meV_per_atom": 61}, "notes_on_the_results": {"notes": ["Through its 6 I, Ba shares edges with 2 Ba. That count leaves out Cs and Rb.", "No moments survive from a start with parallel spins. The first, coarse run had moments, which died in the relaxation.", "Its Fermi level lies about 0.4 eV above a gap of about 4.2 eV, with 1 electron between them for every 12 atoms."], "on_the_method": {"known_error": "On compounds with a large volume per atom in our tests, it missed measured formation enthalpies by 0.06 eV per atom and volumes by 1.7% on average. Its competing phases and elements may have used any of our builds. Put on one zero, their energies agreed within 0.13 meV per atom in nine of ten, but about one magnetic run in fifty ended in another state."}}, "run_times": {"relaxation_and_ground_state": ["The learned potential PET-MAD, first guess at the structure, which DFT may not use (12 atoms): 15 s on 4 vCPUs (AMD EPYC).", "Our DFT code, r²SCAN+rVV10 single point, 2 runs (12 atoms): 17 s (36 k-points, light settings) and 35 s (15 k-points, spin-polarised) on 4 vCPUs (Intel Xeon).", "Our DFT code, r²SCAN+rVV10 single point (12 atoms, 36 k-points, spin-polarised, light settings): 12 s on 16 vCPUs (Intel Xeon).", "Our DFT code, r²SCAN+rVV10 relaxation, 3 runs (12 atoms): from 39 s (160 k-points, 4 steps) to 50 s (80 k-points, spin-polarised, 6 steps) on 16 vCPUs (Intel Xeon), summing to 2.3 min.", "Our DFT code, r²SCAN+rVV10 single point with band energies (12 atoms, 96 k-points, bands at 146 k-points): 38 s on 16 vCPUs (AMD EPYC).", "Our DFT code, r²SCAN+rVV10 single point with density of states (12 atoms, 36 k-points, 288-point k-mesh for the density of states): 22 s on 16 vCPUs (Intel Xeon).", "Our DFT code, r²SCAN+rVV10+SOC single point with density of states (12 atoms, 36 k-points, 288-point k-mesh for the density of states): 82 s on 16 vCPUs (Intel Xeon).", "Together these used 82 vCPU-minutes."]}}